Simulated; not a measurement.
{"property": "capture of carriers at a defect's level", "host": "β-Ga₂O₃", "formula": "Ga2O3", "space_group": "C2/m", "defect": "Cl on a site of O next to S on a site of O", "symbol": "Cl_O–S_O", "level": "(+2/+1)", "lies_on": "site 1 of O's 3 kinds (3 Ga at a mean 1.91 Å in the crystal) and site 1 of O's 3 kinds (3 Ga at a mean 1.91 Å in the crystal)", "series": ["Capture at the levels of Cl_O–S_O in β-Ga₂O₃", "Capture at the (+2/+1) level of Cl_O in β-Ga₂O₃, alone and with a neighbouring defect", "Capture at the (+2/+1) level of S_O in β-Ga₂O₃, alone and with a neighbouring defect"], "method": "Every value is calculated by DFT, and not measured, in our plane-wave PAW DFT code. Each is under its method's name: the screened hybrid HSE06; DD-r²SCAN, which is r²SCAN with a share of 1/ε∞ = 0.265 of unscreened exact exchange; the middle-range hybrid HISS; or plain r²SCAN, whose gap is too narrow. The cell has 170 sites, on r²SCAN's lattice, with one mean-value k-point and smooth cutoffs centred on 510 eV (HSE06 and HISS) and 540 eV (DD-r²SCAN and r²SCAN). Each charge's start came from a search of many sites, shapes and spins in r²SCAN and HSE06, on an earlier build. HSE06 relaxed those starts. To find two states that a downhill path joins, one charge's structure is then given the other charge and relaxed. Each method relaxed both states at those spins, and followed each along the line through the minima, with closed shells kept unpolarised. Lower electronic states were searched for at both minima's structures, and not at the other points. The points take a looser SCF tolerance than the default, which moved a test's energy by under 0.2 meV. Where the carrier leaves its orbital on the defect, the difference of the two curves is extended as a straight line. Levels have Kumagai and Oba's correction (Phys. Rev. B 89, 195205), and count from that method's own band edges. The ions beyond the cell are added, as a second vibration that a point charge displaces, to the relaxation energies, Huang–Rhys factors, light, barriers and cross-sections. Cross-sections follow Alkauskas, Yan and Van de Walle (Phys. Rev. B 90, 075202), on each method's anharmonic curves. All take HSE06's electron–phonon coupling with the bands within 26 meV of the edge, uncorrected for the cell's charge, and a point charge's Sommerfeld factor at HSE06's harmonic mean mass. That analysis is by our own code. There is no spin–orbit coupling, dispersion term, vibrational entropy or narrowing of the gap by vibrations.", "lab_check": {"result": "This kind missed most of the marks that were set before it was compared with measurements. Only its levels passed. The figures are HSE06's, mostly for Si, Ge and GaN, and no gate oxide or silicon nitride was checked.", "levels": "Passed in HSE06 and DD-r²SCAN, and missed in the other two. 55 of 57 were found, and missed by 0.13 eV on average (10% of the gap), and by up to 0.67. DD-r²SCAN's missed by 0.13, HISS's by 0.18 and r²SCAN's by 0.28. Differences within a host missed by 0.14 eV, which is 90% of their mean size, though those over 0.2 eV had the right sign in 93% of pairs. The only three in oxides (Ga₂O₃ and ZnO) were all about 0.4 eV too shallow (34 to 71% of their depth). HSE06's gaps of GaN and AlN are 8% too narrow, and the other hybrids' 5 to 16% too wide. Oxides' gaps may be further off.", "relaxation_energies": "Missed. 20 were too large by 0.17 eV on average (53% of the measured mean), as an offset and not a factor, and the other hybrids' were larger still. In GaN about 0.07 eV of that comes from how the measured ones are defined. Changes within a host were good to 28%, and those over 0.1 eV had the right sign in 96% of pairs. Ten phonon energies were 37% too low, largely as they leave out the ions beyond the cell.", "light": "Missed. All 16 energies were too low, by 0.45 eV on average (17%; DD-r²SCAN's missed by 12% and HISS's by 11%) and by up to 1.3 in ZnO, though changes over 0.2 eV within a host all had the right sign. Ten widths in GaN were within 11% on average, but their order was unreliable.", "cross_sections": "Missed badly. 30 of 44 got a value. The 16 that release under three times their relaxation energy were off by a median factor of 10, and by up to 10⁵. The other 14 were off by a median factor of about 6,000, and by up to 10¹⁰ or more, nearly all too low, as were all 7 at attractive centres.", "barriers": "Missed. The cross-sections' own had a value for only 11, which missed by 0.02 eV on average, or as much as their size. Of the 16 classical barriers on the curves, 8 were under 0.1 eV, and the rest were 0.12 to 2.3 eV. So a high barrier or a small cross-section here doesn't show that the real capture is slow."}, "known_error": "A random sample, of 69 levels of 25 defects, was repeated in HSE06 in a cell about twice as large, at one k-point. In gaps over 2 eV the levels moved by 0.3% of the gap on average, the relaxation energies by 1.5% of their mean and the barriers by 5% of theirs. In narrower gaps those were 1.3%, 7% and 27%, the last mostly in a few cases. Cross-sections typically moved under twofold, but at worst by over 10⁵ (in Ge). By the later, fuller set of those repeats, about one in nine distances between the minima, and one in seven Huang–Rhys factors, moved by 10% or more. Searching 26 crossings in all coordinates changed their barriers by about 20% of their mean, and lowered 5 by over 0.1 eV. In a small cell, VASP's HSE06 repeated 172 sums of the two relaxation energies to 0.3% of their mean in the wider gaps, and to 0.5% in the narrower. In one more it ended in another electronic state, and was 55% higher. A barrier that rests on an extended curve is rough. Searching 61 defects again, with three times the random moves, found a lower state at 7 of their 183 stable charges (4%).", "definitions": "Q is the mass-weighted distance along the straight line from the higher charge's minimum (x = 0) to the lower's (x = 1). A charge's relaxation energy is its energy at the other's structure above its own minimum. Its phonon energy is from the cell's curvature along Q about that minimum, and its Huang–Rhys factor counts the phonons in its relaxation. A barrier on the curves is the least classical energy at which the two states meet, with the carrier at its band's edge. Tunnelling or a crossing off the line can make a real activation energy far lower, and a repulsive centre's field adds to it. Marcus's is (released − λ)²/4λ, for the mean relaxation energy λ, where the two are within twofold. A capture is inverted if it releases more than the final charge's relaxation energy. Light's energies are vertical ones, between the level and that band's edge. They're given where they lie in the gap and both charges keep the carrier on the defect, and don't show that it glows. A width is at half height, for a Gaussian. It takes one vibration along the line for all those in the cell, and so is narrower than they would give wherever soft and stiff ones both take part. A cross-section is for direct capture by many phonons alone, into one final structure, and is the coefficient over √(3kT/m), with the density-of-states mass. It leaves out capture through excited or hydrogen-like states, other vibrations, Auger capture and light, so a real one can be far larger. The carrier is taken to be in its band, though many oxides trap holes by themselves. A host's atom between the sites, with an empty site beside it, has sometimes just swung aside by about 1 Å, with its bonds whole. A small v is a vacancy.", "notes_with_values_in_HSE06_unless_they_name_another_method": ["In this host HSE06 traps a hole with no defect, about 0.24 eV from its band's edge. So a defect binds one only by as much as its level is deeper than that.", "Some of these results are doubtful; see the notes after them."], "band_gap_eV": {"HSE06": 4.21, "DD-r²SCAN": 5.54, "HISS": 5.39, "r²SCAN": 3.02}, "level_above_valence_band_eV": {"HSE06": 0.79, "DD-r²SCAN": 1.42, "HISS": 1.28, "r²SCAN": 0.08}, "distance_between_the_minima_u½Å": {"HSE06": 2.58, "DD-r²SCAN": 2.66, "HISS": 2.73, "r²SCAN": 2.31}, "longest_move_of_an_atom_Å": {"HSE06": 0.2, "DD-r²SCAN": 0.2, "HISS": 0.18, "r²SCAN": 0.17}, "part_of_each_relaxation_energy_from_ions_beyond_the_cell_eV": 0.3, "states": [{"charge": 2, "net_spin_μB": 1, "structure_in_HSE06": "One Cl lies 0.34 Å from a 3-fold site of O, with 3 Ga at 2.27 to 2.44 Å and 5 O at 2.86 to 2.92 Å. One S lies 0.52 Å from a 3-fold site of O, with 3 Ga at 2.22 to 2.56 Å and 3 O at 2.49 to 2.87 Å. Those two atoms are 3.17 Å apart.", "relaxation_is_a_rough_one_from_an_extended_curve_in": "r²SCAN", "relaxation_energy_eV": {"HSE06": 0.94, "DD-r²SCAN": 1.02, "HISS": 1.06, "r²SCAN": 0.77}, "phonon_energy_meV": {"HSE06": 30, "DD-r²SCAN": 30, "HISS": 30, "r²SCAN": 27}, "Huang_Rhys_factor": {"HSE06": 25.0, "DD-r²SCAN": 28.0, "HISS": 30.0, "r²SCAN": 21.0}}, {"charge": 1, "net_spin_μB": 0, "structure_in_HSE06": "One Cl lies 0.37 Å from a 3-fold site of O, with 3 Ga at 2.26 to 2.49 Å and 3 O at 2.84 to 2.91 Å. One S lies 0.39 Å from a 3-fold site of O, with 3 Ga at 2.19 to 2.29 Å and 2 O at 2.81 Å. Those two atoms are 3.12 Å apart.", "relaxation_energy_eV": {"HSE06": 1.33, "DD-r²SCAN": 1.37, "HISS": 1.32, "r²SCAN": 1.03}, "phonon_energy_meV": {"HSE06": 37, "DD-r²SCAN": 37, "HISS": 35, "r²SCAN": 35}, "Huang_Rhys_factor": {"HSE06": 31.0, "DD-r²SCAN": 33.0, "HISS": 33.0, "r²SCAN": 25.0}}], "electron_capture": {"reaction": "Cl_O–S_O(+2) + e⁻ → Cl_O–S_O(+1)", "centre": "attractive", "energy_released_eV": {"HSE06": 3.42, "DD-r²SCAN": 4.12, "HISS": 4.11, "r²SCAN": 2.94}, "barrier_rests_on_an_extended_curve_in": "DD-r²SCAN", "Marcus's_barrier_eV": {"HSE06": 1.15, "DD-r²SCAN": 1.8, "HISS": 1.79, "r²SCAN": 1.16}, "emitted_light_eV": {"HSE06": 2.09, "DD-r²SCAN": 2.76, "HISS": 2.79, "r²SCAN": 1.92}, "its_width_at_0_K_eV": {"HSE06": 0.61, "DD-r²SCAN": 0.61, "HISS": 0.58, "r²SCAN": 0.54}, "absorbed_light_that_frees_the_carrier_eV": {"DD-r²SCAN": 5.14, "HISS": 5.18}, "doubts_on_the_cross_section": "An attractive centre often captures much faster through its hydrogen-like states.", "direct_multiphonon_cross_section_at_300_K_cm²": {"HSE06": 8.6e-22, "DD-r²SCAN": "under 1e-24", "HISS": "under 1e-24", "r²SCAN": 8e-22}, "in_HSE06": {"coupling_eV_per_u½Å": 0.0077, "coupling_taken_at": "Cl_O–S_O(+1)", "Sommerfeld_factor_at_300_K": 15.0, "coefficient_at_300_K_cm³_per_s": 1.9e-14, "cross_section_cm²": {"150 K": 2.4e-23, "450 K": 1.7e-20}, "its_activation_energy_near_300_K_eV": 0.18}}, "hole_capture": {"reaction": "Cl_O–S_O(+1) + h⁺ → Cl_O–S_O(+2)", "centre": "repulsive", "energy_released_eV": {"HSE06": 0.79, "DD-r²SCAN": 1.42, "HISS": 1.28, "r²SCAN": 0.08}, "barrier_rests_on_an_extended_curve_in": "r²SCAN", "barrier_on_the_curves_eV": {"HSE06": 0.01, "DD-r²SCAN": 0.06, "HISS": 0.01}, "Marcus's_barrier_eV": {"HSE06": 0.03, "DD-r²SCAN": 0.01, "HISS": 0.0, "r²SCAN": 0.19}, "emitted_light_eV": {"DD-r²SCAN": 0.4, "HISS": 0.21}, "absorbed_light_that_frees_the_carrier_eV": {"HSE06": 2.11, "DD-r²SCAN": 2.78, "HISS": 2.6, "r²SCAN": 1.1}, "doubts_on_the_cross_section": "A point charge overstates the repulsion of so heavy or weakly screened a carrier.", "direct_multiphonon_cross_section_at_300_K_cm²": {"HSE06": 5.2e-19, "DD-r²SCAN": 1.7e-19, "HISS": 5.2e-19, "r²SCAN": 6.9e-22}, "its_range_among_the_hybrids_in_decades": 0.5, "in_HSE06": {"coupling_eV_per_u½Å": 0.038, "coupling_taken_at": "Cl_O–S_O(+2)", "Sommerfeld_factor_at_300_K": 1.4e-05, "coefficient_at_300_K_cm³_per_s": 3.1e-12, "cross_section_cm²": {"150 K": 1.9e-20, "450 K": 2.2e-18}, "its_activation_energy_near_300_K_eV": 0.1}}, "agreement_between_methods": {"the_level_lies": {"in the gap's lower half": "HSE06, DD-r²SCAN, HISS and r²SCAN"}, "the_lower_barrier_on_the_curves_is": {"the hole's": "HSE06, DD-r²SCAN, HISS and r²SCAN"}, "the_electron's_capture_is": {"inverted": "HSE06, DD-r²SCAN, HISS and r²SCAN"}, "the_hole's_capture_is": {"not inverted": "HSE06 and r²SCAN", "inverted": "DD-r²SCAN and HISS"}, "range_of_λ_among_the_hybrids_as_percent_of_its_mean": 5}, "atoms_in_HSE06": {"orbital_that_takes_the_carrier": "By Löwdin's projections at x = 0.5 and one k-point, which can make like atoms differ, it has 48% on S1 (mostly p) and 23% on O1 (mostly p), and 4% on the half of the atoms that is furthest from the defect.", "bonds_and_near_distances_that_change_most_Å_from_+2_to_+1": ["S1–O1 2.49 → 2.86", "Ga5–S1 2.557 → 2.291", "Ga7–O1 2.072 → 1.912", "Ga5–O3 1.996 → 2.066", "Ga6–O1 2.013 → 1.945", "O4–Ga6 2.039 → 2.094", "Ga5–Cl1 2.436 → 2.490"], "columns": "atom | place at x = 0, in Å from the defect's middle | move to x = 1, in Å | moments at x = 0 and 1, in μB | Bader charges likewise", "nearest_atoms": ["Cl1 | -0.09 1.58 0.00 | 0.02 0.07 -0.02 | 0.02 0.00 | -0.63 -0.65", "S1 | 0.09 -1.58 0.00 | -0.07 0.12 0.13 | 0.48 0.00 | -0.66 -0.99", "Ga1 | -0.95 -1.50 -1.96 | 0.03 0.03 0.11 | 0.01 0.00 | 1.87 1.85", "Ga2 | -1.01 1.60 -2.08 | 0.00 0.01 0.01 | 0.00 0.00 | 1.94 1.93", "Ga3 | -0.75 -3.17 1.47 | 0.01 0.03 -0.02 | 0.01 0.00 | 1.97 1.95", "Ga4 | -0.78 3.30 1.53 | 0.00 -0.01 -0.01 | 0.00 0.00 | 2.02 2.02", "Ga5 | -0.81 0.05 1.75 | -0.02 -0.06 -0.07 | 0.04 0.00 | 1.95 1.92", "O1 | 1.97 -2.89 -0.97 | 0.15 -0.10 -0.09 | 0.29 0.00 | -1.18 -1.34", "O2 | 2.15 0.09 -1.08 | 0.01 -0.01 0.00 | 0.01 0.00 | -1.33 -1.33", "O3 | 1.15 0.09 2.11 | 0.03 0.02 0.04 | 0.01 0.00 | -1.33 -1.34", "Ga6 | 2.42 -1.41 -2.25 | -0.01 -0.05 0.04 | 0.00 0.00 | 2.06 2.05", "Ga7 | 2.35 -4.50 -2.21 | 0.04 0.00 0.01 | 0.01 0.00 | 2.05 2.05", "O4 | 2.58 0.07 -3.65 | 0.00 0.00 0.01 | 0.00 0.00 | -1.34 -1.34"]}, "curves_in_HSE06": {"columns": "x | Q in u½Å | the cell's energy in eV above its own minimum, of Cl_O–S_O(+2) | of Cl_O–S_O(+1). Brackets mark a point that the curve leaves out, as one charge's electrons are changing their state there or before it, and a dash one that wasn't obtained.", "points": ["-1.78 | -4.59 | 2.525 | –", "-1.32 | -3.42 | 1.410 | (4.981)", "-0.89 | -2.30 | 0.616 | 3.530", "-0.45 | -1.16 | 0.150 | 2.123", "0.00 | 0.00 | 0.000 | 1.031", "0.25 | 0.64 | 0.044 | 0.588", "0.50 | 1.29 | 0.172 | 0.266", "0.75 | 1.93 | 0.377 | 0.068", "1.00 | 2.58 | 0.644 | 0.000", "1.36 | 3.51 | (1.093) | 0.151", "1.72 | 4.43 | – | 0.619", "2.06 | 5.31 | – | 1.426", "2.39 | 6.17 | – | 2.634"]}, "host_crystal": {"primitive_cell_Å": ["0.0000 3.0398 0.0000", "-1.3888 0.0000 5.6410", "6.1283 -1.5199 0.0022"], "supercell_matrix": [[-2, -2, -1], [-4, 1, 0], [1, -1, -2]], "nearest_image_Å": 12.6, "means_over_directions_in_r²SCAN": {"optical_permittivity": 3.78, "static_permittivity": 11.0, "mean_longitudinal_optical_phonon_meV": 80}, "masses_of_one_band_and_valley_in_HSE06": {"electron": {"density_of_states": 0.27, "harmonic_mean": 0.27}, "hole": {"density_of_states": 3.7, "harmonic_mean": 3.6}}}, "notes_on_the_results": {"notes_with_values_in_HSE06_unless_they_name_another_method": ["Cl_O–S_O(+2) is never the lowest charge (a negative U), by at least 0.56 eV: +3 and +1 are equal at 1.35 eV from the valence band's edge.", "In the search for starts this pair at +2 lay above its separated parts at every Fermi level, so there it isn't bound, and would last only while they can't move."]}, "run_times": ["HSE06 relaxation and search for lower electronic states in our DFT code, 3 runs (170 atoms): 22 to 26 s each on one H100.", "HSE06 in our DFT code: both charges' relaxations, the points of both curves, and the searches for lower electronic states (170 atoms): 222 s on one H100.", "HSE06 relaxation of the perfect supercell, and band edges in the primitive cell, in our DFT code (170 atoms): 19 s on one H200.", "HSE06 electron–phonon couplings with the band edges in our DFT code (170 atoms): 164 s on one H100.", "DD-r²SCAN in our DFT code: both charges' relaxations, the points of both curves, and the searches for lower electronic states (170 atoms): 264 s on one H100.", "DD-r²SCAN relaxation of the perfect supercell, and band edges in the primitive cell, in our DFT code (170 atoms): 17 s on one H200.", "HISS in our DFT code: both charges' relaxations, the points of both curves, and the searches for lower electronic states (170 atoms): 356 s on one H100.", "HISS relaxation of the perfect supercell, and band edges in the primitive cell, in our DFT code (170 atoms): 51 s on one H200.", "r²SCAN in our DFT code: both charges' relaxations, the points of both curves, and the searches for lower electronic states (170 atoms): 809 s on 32 vCPUs (Intel Xeon 6975P-C).", "r²SCAN relaxation of the perfect supercell, and band edges in the primitive cell, in our DFT code (170 atoms): 20 s on 32 vCPUs (AMD EPYC)."]}